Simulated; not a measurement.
{"formula": "Na2AcScTe4", "space_group": "P2/m", "property": "spin–orbit splittings at the band edges", "method": {"name": "r²SCAN with spin–orbit coupling", "program": "dft", "known_error": "In our tests on 11 semiconductors with no atom heavier than tellurium, r²SCAN's split-off energies were typically 5% under the measured ones (in Carrier and Wei, arXiv:cond-mat/0403409), while its gaps are usually too narrow, and its spin splittings have had only one test against measurement (Sakano et al., arXiv:1205.3005)."}, "notes": ["The bands, and so the gap, were made self-consistent with spin–orbit coupling, with no atom moved.", "The crystal has an inversion, which with time reversal keeps every level twofold, so no band's spins are split.", "The remaining notes are on the crystal's structure and ground state.", "The gap in r²SCAN+rVV10 is typically 20 to 30% too narrow, by our tests.", "With spin–orbit coupling a gap in r²SCAN+rVV10 is usually too narrow, so it needn't be nearer the real one than the gap without."], "values": {"r²SCAN_gap_without_the_coupling_eV": 1.39, "r²SCAN_gap_with_the_coupling_eV": 1.13, "valence_top_at": "Γ", "conduction_bottom_at": "Γ", "valence_split_off_energy_eV": 0.87, "valence_spin_splitting_meV": 0, "valence_spin_splitting_coefficient_α_eV_Å": 0, "conduction_spin_splitting_meV": 0, "conduction_spin_splitting_coefficient_α_eV_Å": 0}, "structure": {"cell": {"a": 7.824, "b": 4.484, "c": 7.87, "beta": 109.18}, "sites": [["Na", "1a", 0, 0, 0], ["Na", "1e", 0.5, 0.5, 0], ["Sc", "1f", 0, 0.5, 0.5], ["Ac", "1g", 0.5, 0, 0.5], ["Te", "2m", 0.2187, 0, 0.729], ["Te", "2n", 0.2236, 0.5, 0.2559]], "relaxed_in": "r²SCAN+rVV10", "starting_structure": "a calculated one from the Alexandria database"}, "ground_state": {"method": "r²SCAN+rVV10", "program": "dft", "energy_above_hull_meV_per_atom": 49, "magnetic_order": "none"}, "notes_on_the_results": {"notes": ["Without the coupling, the valence edge at Γ has three levels within 180 meV. With it, the second pair of levels there lies 131 meV lower than the first, and the third 942 meV lower. That fits one threefold level which the crystal field has split, with a split-off energy of 866 meV, though the levels' orbitals weren't examined.", "Without the coupling, the conduction edge isn't a threefold level that lies clear of the other bands, so it gets no split-off energy."]}, "run_times": {"this_property": ["r²SCAN single point, 2 runs (8 atoms): 9 s (32 k-points) and 28 s (144 k-points) on 4 vCPUs (Intel Xeon).", "r²SCAN single point with band energies, 2 runs (8 atoms, 32 k-points): 22 s (bands at 31 k-points) and 35 s (bands at 94 k-points) on 4 vCPUs (Intel Xeon).", "r²SCAN+SOC single point with band energies (8 atoms, 32 k-points, with a search for the band edges over many further k-points): 5.6 min on 16 vCPUs (Intel Xeon).", "Together these used 96 vCPU-minutes."]}}